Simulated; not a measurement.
{"formula": "Ni4PdPt4", "space_group": "I4/mmm", "property": "magnetic ground state among collinear orders", "method": {"name": "r²SCAN", "program": "dft", "known_error": "On metals of V to Ni other than oxides and halides in our tests, it told rightly whether a magnet has a net moment or is an antiferromagnet in 82 of 96, made strong magnets' net moments 14% too large on average, and gave moments to 13 of 22 that have no magnetic order. Its competing phases and elements may have used any of our builds. Put on one zero, their energies agreed within 0.13 meV per atom in nine of ten, but about one magnetic run in fifty ended in another state."}, "notes": ["The moments are spins alone, and a site's is that within a sphere whose radius is about 0.4 of its atom's shortest bond.", "The values with spin–orbit coupling rest on a further run, with no atom moved and the spins started along c. All the others leave it out.", "Moments that are too large can reverse the polarisation's sign, as they do in iron.", "In our tests r²SCAN made most magnetic metals' net moments too large, a few by over half. A weak moment can be several times too large, and even a large one may not be real."], "caution": "Some of these results are doubtful; see the notes after them.", "structure": {"cell": {"a": 7.942, "c": 3.847}, "sites": [["Ni", "8i", 0.3443, 0, 0], ["Pd", "2a", 0, 0, 0], ["Pt", "8h", 0.3289, 0.3289, 0]], "relaxed_in": "r²SCAN", "starting_structure": "a calculated one from the Alexandria database"}, "values": {"magnetic_order": "ferromagnetic", "kind_of_order_is_decided_in_this_method": true, "net_moment_μB_per_formula_unit": 4.77, "magnetisation_T": 0.46, "site_moments_μB": {"Ni": 1.01, "Pd": 0.15, "Pt": 0.24}, "spin_polarisation_at_fermi_level_percent": -42, "with_spin_orbit": {"sizes_of_spin_moments_μB": {"Ni": 0.98, "Pd": 0.14, "Pt": 0.21}, "net_spin_moment_μB_per_formula_unit": 4.57}, "without_it_on_the_same_k_points": {"sizes_of_spin_moments_μB": {"Ni": 1.01, "Pd": 0.16, "Pt": 0.23}, "net_spin_moment_μB_per_formula_unit": 4.76}, "list_of_orders": [{"order": "parallel spins", "energy_meV_per_magnetic_atom": 0}, {"order": "spins opposed in none of the Ni–Ni pairs at 2.47 Å, none at 2.60 Å and half at 3.87 Å", "energy_meV_per_magnetic_atom": 9.8}, {"order": "spins opposed in none of the Ni–Ni pairs at 2.47 Å, none at 2.60 Å and all at 3.87 Å", "energy_meV_per_magnetic_atom": 18.3}, {"order": "spins opposed in none of the Ni–Ni pairs at 2.47 Å, half at 2.60 Å and none at 3.87 Å", "energy_meV_per_magnetic_atom": 99}, {"order": "spins opposed in all of the Ni–Ni pairs at 2.47 Å, half at 2.60 Å and none at 3.87 Å", "energy_meV_per_magnetic_atom": 101}]}, "ground_state": {"method": "r²SCAN", "program": "dft", "energy_above_hull_meV_per_atom": 56}, "notes_on_the_results": {"notes": ["By their coarse meshes of k-points, the list's energies can be several meV off.", "The polarisation is averaged over about 0.1 eV, and is negative since it favours the minority spin.", "This is the lowest state found from 13 collinear starts. The list's distances and energies, per Ni, are from rougher runs with fewer k-points, on the structure relaxed from parallel spins. With the two compared states relaxed and with the full k-points, the best other state lies 5.8 meV per Ni higher. The list leaves out further states, from +109 up."]}}